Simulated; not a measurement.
{"formula": "Zr2Fe2Ir2GaAl", "space_group": "P-4m2", "property": "magnetic ordering temperature, exchange couplings and magnons", "method": {"name": "r²SCAN linear response, with a classical Monte Carlo", "program": "The DFT code and UppASD 6.0.2"}, "notes": ["The spins are turned slightly, with all the electrons free to relax, and the energy is mapped on E = −Σ J e·e over pairs of unit vectors, so a positive J favours parallel spins.", "The Curie–Weiss temperature is much rougher than an ordering temperature, and can have the wrong sign where couplings compete.", "A coupling's neighbours are the number of such pairs that an atom of its first site has, on average.", "The values leave out spin–orbit coupling.", "The remaining notes are on the crystal's structure and ground state.", "r²SCAN puts the magnetic metals Cr, Fe and Co too low in energy beside many of their compounds, so one that has been made can seem unstable, most of all where that element is among its competing phases.", "r²SCAN can give a metal moments that are too large, or that the real one lacks, and can choose the wrong order."], "caution": "Some of these results are doubtful; see the notes after them.", "structure": {"cell": {"a": 4.458, "c": 6.21}, "sites": [["Zr", "1a", 0, 0, 0], ["Zr", "1c", 0.5, 0.5, 0.5], ["Fe", "2g", 0, 0.5, 0.2518], ["Ir", "2g", 0, 0.5, 0.7421], ["Ga", "1b", 0.5, 0.5, 0], ["Al", "1d", 0, 0, 0.5]], "relaxed_in": "r²SCAN", "starting_structure": "a calculated one from the Open Quantum Materials Database"}, "values": {"neel_temperature_K": 591, "mean_field_temperature_K": 717, "curie_weiss_temperature_K": -463, "model_keeps_the_order": true, "magnon_bandwidth_meV": 230, "fastest_magnon_speed_km_per_s": 70, "mean_spins_with_what_they_induce_μB": {"Fe": 2.33}, "chief_couplings": [{"pair": "Fe–Fe", "distance_Å": 4.41, "neighbours": 4, "spins": "opposed", "J_meV": -13.6}, {"pair": "Fe–Fe", "distance_Å": 4.44, "neighbours": 4, "spins": "opposed", "J_meV": -21.0}, {"pair": "Fe–Fe", "distance_Å": 4.46, "neighbours": 2, "spins": "parallel", "J_meV": -9.3}, {"pair": "Fe–Fe", "distance_Å": 4.46, "neighbours": 2, "spins": "parallel", "J_meV": -4.7}, {"pair": "Fe–Fe", "distance_Å": 6.21, "neighbours": 2, "spins": "parallel", "J_meV": 4.5}, {"pair": "Fe–Fe", "distance_Å": 6.3, "neighbours": 4, "spins": "parallel", "J_meV": 13.4}, {"pair": "Fe–Fe", "distance_Å": 7.64, "neighbours": 4, "spins": "parallel", "J_meV": 1.6}, {"pair": "Fe–Fe", "distance_Å": 7.64, "neighbours": 4, "spins": "parallel", "J_meV": -0.5}, {"pair": "Fe–Fe", "distance_Å": 7.71, "neighbours": 8, "spins": "opposed", "J_meV": -1.4}]}, "ground_state": {"method": "r²SCAN", "program": "dft", "energy_above_hull_meV_per_atom": 146, "magnetic_order": "antiferromagnetic"}, "notes_on_the_results": {"notes": ["In this calculation it is a metal.", "All of one atom's couplings add up to: Fe +185 meV. In such a sum each counts as positive where it favours this order. The model fades them out between 12 and 24 Å, and each sum is of the faded ones, though the chief couplings are given whole. In the model, parallel spins lie 152 meV per spin above this order, with the structure held.", "In the model this order is stable against every small turn, so no spiral, canting or other order lies lower.", "The magnons are from linear spin-wave theory without anisotropy. The higher magnons would be broadened by the electrons' spin flips.", "The response is on a k-mesh of 864 points, with a smearing of 0.1 eV.", "A metal's distant couplings converge slowly. In our test on 142 metals of up to 16 atoms, by the force theorem, a k-mesh 1.5 times as fine, with the couplings faded out by 36 Å, changed the mean-field temperature by a median 1%. It changed those stiffnesses and magnon speeds that we would give as values by a median 3%, and one in ten by over 14%, and it reversed the order's stability against small turns in 9 of the metals."]}, "run_times": {"this_property": ["r²SCAN single point (8 atoms, 108 k-points, spin-polarised, light settings): 15 s on 4 vCPUs (Intel Xeon).", "r²SCAN single point with exchange couplings (8 atoms, 864 k-points, spin-polarised): 5.8 min on 16 vCPUs (Intel Xeon).", "UppASD, classical Heisenberg Monte Carlo temperature scan with the model's ground state and spin waves (2 spins and 950 couplings per cell, supercells of some thousands of spins): 6.7 min on 2 vCPUs (AMD EPYC).", "Together these used 1.8 vCPU-hours."]}}